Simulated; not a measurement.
{"formula": "Sc4Hf2Zr", "space_group": "Immm", "property": "electric field gradients and quadrupole couplings", "method": {"name": "r²SCAN", "program": "dft", "known_error": "In our tests on 74 crystals, none a known magnet or with a U, 83 quadrupole couplings lay typically 10% from the measured ones, but small ones can be far off, and in four salts with nearly degenerate d orbitals Fe's Mössbauer splittings were mostly 1.6 to 3 times too large."}, "notes": ["The gradients are for atoms at rest. Vzz is the tensor's principal value of largest size. A coupling is the size of eQVzz/h, for the isotope's tabulated quadrupole moment Q (Stone, IAEA, INDC(NDS)-0833, 2021). A site's number counts its element's sites in the structure's order.", "Spin–orbit coupling is left out, which can move the gradients at and beside Hf. In our tests it moved some heavy elements' by next to nothing, and Bi's in Bi₂Se₃ by over half.", "The gradients are those of the magnetic state, whose order, uneven filling of the orbitals or slight distortion can give a site a gradient or an asymmetry that the structure's symmetry forbids. Where it makes a site's atoms differ, the largest is given. An NQR line leaves out the hyperfine field of that order, which would split it."], "caution": "Some of these results are doubtful; see the notes after them.", "structure": {"cell": {"a": 3.196, "b": 5.014, "c": 20.709}, "sites": [["Sc", "4i", 0, 0, 0.1398], ["Sc", "4i", 0, 0, 0.2957], ["Hf", "4j", 0.5, 0, 0.4323], ["Zr", "2b", 0, 0.5, 0.5]], "relaxed_in": "r²SCAN", "starting_structure": "a calculated one from the Alexandria database"}, "values": {"sites": {"Sc1": {"Vzz_1e21_V_per_m2": 1.24, "asymmetry": 0.62, "Vzz_axis": "along b", "isotope": "45Sc", "quadrupole_coupling_size_MHz": 6.61, "highest_NQR_line_MHz": 1.36}, "Sc2": {"Vzz_1e21_V_per_m2": 1.51, "asymmetry": 0.53, "Vzz_axis": "along b", "isotope": "45Sc", "quadrupole_coupling_size_MHz": 8.01, "highest_NQR_line_MHz": 1.67}, "Hf": {"Vzz_1e21_V_per_m2": -15.2, "asymmetry": 0.41, "isotope": "177Hf", "quadrupole_coupling_size_MHz": 1238, "highest_NQR_line_MHz": 261}, "Zr": {"Vzz_1e21_V_per_m2": -5.89, "asymmetry": 0.92, "isotope": "91Zr", "quadrupole_coupling_size_MHz": 25.1, "highest_NQR_line_MHz": 6.72}}}, "ground_state": {"method": "r²SCAN", "program": "dft", "energy_above_hull_meV_per_atom": 54, "magnetic_order": "ferromagnetic", "kind_of_order_is_decided_in_this_method": false}, "notes_on_the_results": {"notes": ["At Hf and Zr, a coarser mesh of k-points may change the gradient by up to a quarter, or by 0.04 × 10²¹ V/m² where it is small.", "Where the asymmetry is near 1, Vzz's sign and axis say little.", "The remaining notes are on the crystal's structure and ground state.", "The magnetic order is undecided, since the lowest states are too close to rank with confidence. DFT often gives a metal weak moments that the real one lacks, so this one's may not be real."]}, "run_times": {"this_property": ["r²SCAN single point with electric field gradients, 2 runs (7 atoms, spin-polarised): 45 s (1,280 k-points) and 75 s (2,592 k-points) on 16 vCPUs (AMD EPYC)."]}}